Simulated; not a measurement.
{"formula": "BaNi2Sb2", "space_group": "I4/mmm", "property": "optical response and colour of a metal", "method": {"name": "r²SCAN", "program": "dft", "known_error": "In our tests on 21 metals, its reflectance near 633 nm missed the measured one by 4 percentage points in the median, but by 19 to 28 in copper, TiN and AuAl₂, and in an earlier test by 38 in VN."}, "notes": ["The spectrum is that of independent particles, without local fields or spin–orbit coupling. The free electrons' damping isn't calculated, but taken as 0.1 eV. The transitions between bands are smeared by 0.1 eV, and their lifetimes, which would smooth peaks and dips, are left out.", "A reflectance is a flat surface's at normal incidence, and the colour is that of its mirror reflection in daylight. They and ε are means over polarisations. The film is free-standing and has that mean ε, and the sunlight is AM1.5G. The sphere is far smaller than the wavelength, and a value for a range is a mean over photon energy. The dip is the lowest clear local minimum from 390 to 750 nm, and its place is only rough.", "The lowest plasmon is taken as the first energy at which ε₁ rises through zero with an ε₂ under 2, or under 5 if that zero is sharp. The strongest peak of energy loss can lie far higher. Over 8 eV ε₁ often grazes zero, so the plasmon can be many eV wide, and another zero could have counted. Its energy hasn't been tested against measurement."], "values": {"unscreened_plasma_energy_of_free_electrons_eV": 4.07, "least_unscreened_plasma_energy_over_polarisations_eV": 3.87, "polarisation_of_plasmon_and_onset": "none, as they are those of the mean ε", "lowest_plasmon_eV": 12.18, "interband_onset_eV": null, "reflectance_percent": {"450 nm": 29, "550 nm": 37, "633 nm": 46, "650 nm": 49}, "permittivity_at_633_nm": {"ε1": -1.4, "ε2": 9.2}, "dip_in_reflectance": {"wavelength_nm": 440, "reflectance_percent": 29}, "interband_ε2": {"0.5 eV": 21, "0.75 eV": 25, "1 eV": 30, "1.25 eV": 24, "1.5 eV": 12, "2 eV": 8.8, "3 eV": 7.7, "5 eV": 7.0}, "plasmonic_quality_−ε1/ε2_at_633_nm": 0.15, "colour_CIELAB": {"L*": 68, "a*": 5, "b*": 11, "C*": 12}, "sunlight_absorbed_by_an_opaque_piece_percent": 48, "daylight_through_a_10_nm_film_percent": 47, "width_of_hyperbolic_range_eV": 0.0, "absorption_of_a_small_sphere_in_water_um2_per_um3": {"400 to 700 nm": 23, "700 to 1350 nm": 7.6}, "mean_interband_ε2_from_800_to_2500_nm": 23}, "structure": {"cell": {"a": 4.51, "c": 11.284}, "sites": [["Ba", "2a", 0, 0, 0], ["Ni", "4d", 0, 0.5, 0.25], ["Sb", "4e", 0, 0, 0.3512]], "relaxed_in": "r²SCAN", "starting_structure": "a calculated one from the Open Quantum Materials Database"}, "ground_state": {"method": "r²SCAN", "program": "dft", "energy_above_hull_meV_per_atom": 20, "magnetic_order": "none"}, "notes_on_the_results": {"notes": ["The free electrons' plasma energy is 4.07 eV (4.2 across c and 3.9 along c). The mean ε₁ first rises through zero at 2.22 eV, but with an ε₂ of 8.1 that is too damped to count as a plasmon. The lowest zero that is sharp, or has little loss, is the plasmon at 12.18 eV.", "Up to 8 eV, the mean ε₂ of the transitions between bands has local peaks of 33 at 1.1 eV, 9.3 at 3.9 eV and 8.1 at 6.2 eV. It is already over 1 at 0.3 eV, the lowest energy that is looked at, so no onset is given. A clear window, in which it stays under 1 just above the plasmon, is looked for only where the plasmon lies under 5 eV.", "Between 0.5 and 5 eV, a small sphere of it in water absorbs with its most prominent peak at 1.93 eV, where its cross-section for each volume is 28 μm² per μm³ and ε is −3.1 + 4.0i for the polarisation that absorbs most. By 5 eV that cross-section has risen further, to 58. The sphere's plasmon needs ε₁ near −3.5 and a small ε₂.", "From 4.26 eV to 5.13 eV, ε₁ is negative for one polarisation and positive for another, and that is the widest of several such stretches. But to count as hyperbolic it has to be larger in size than ε₂ in both, and no such range is 0.05 eV wide. Within that stretch it comes nearest at 4.48 eV, where ε is 1.9 + 6.7i across c and −1.2 + 8.9i along c.", "The remaining notes are on the crystal's structure and ground state.", "The crystal lies 20 meV per atom above another structure of this formula, one built by analogy with a form of BaNi₂As₂, in space group C2/m."]}, "run_times": {"this_property": ["r²SCAN single point with independent-particle optics (5 atoms, 512 k-points, 88 bands, k·p interpolation between the k-points): 48 s on 4 vCPUs (AMD EPYC)."]}}